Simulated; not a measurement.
{"material": "Mo2N", "structure_type": "fcc metal with ordered N in half of its octahedral holes", "space_group": "I4_1/amd (141)", "method": "Plane-wave PAW DFT, on a perfect, fully ordered crystal. r²SCAN, PBEsol and RPBE each relaxed it at 0 K within its space group, and searched its primitive cell for a lower electronic or magnetic state. Each keeps its own lattice. The main method is r²SCAN, whose lattice and moments any further method takes, with no such search. Spin–orbit coupling is left out unless it's named. The linearised Boltzmann equation was solved with harmonic phonons and their couplings from density-functional perturbation theory. It leaves out thermal expansion, anharmonicity, defects, and scattering by other electrons or by spins. A mean resistivity is that of the mean conductivity. A mean free path is the Fermi surface's ρλ over the resistivity, unless it's weighted by the current.", "lab_check": "This method missed its lab check. At room temperature the main method differed from the measured phonon-limited resistivities of 10 compounds by a factor of 1.6 on average (7 too low). Studies of one compound can differ by 70%. It differed from 16 less certain values, most of which include defects' resistance, by a factor of 1.9 on average (15 too low).", "conventional_cell_by_method": {"r²SCAN": {"a_A": 4.2546, "c_A": 7.9265}, "PBEsol": {"a_A": 4.2139, "c_A": 7.953}, "RPBE": {"a_A": 4.2728, "c_A": 8.0622}}, "primitive_cell_in_r²SCAN": {"vectors_A": [[-2.1273, 2.1273, 3.9632], [2.1273, -2.1273, 3.9632], [2.1273, 2.1273, -3.9632]], "fractional_sites": [["Mo", 0.2636, 0.2636, 0.0], ["Mo", 0.0136, 0.5136, 0.5], ["Mo", 0.4864, 0.9864, 0.5], ["Mo", 0.7364, 0.7364, 0.0], ["N", 0.0, 0.0, 0.0], ["N", 0.75, 0.25, 0.5]]}, "doubts": ["Some of these results are doubtful; see the notes after them."], "no_result_at_295_K": {"r²SCAN": "Its harmonic phonons have imaginary modes, of up to 13i meV, beside which the resistivity has no converged value. With any such modes left out, the bulk's mean came to 77.7 µΩ cm at 295 K, which may be far off.", "PBEsol": "Its harmonic phonons have imaginary modes, of up to 12i meV, beside which the resistivity has no converged value. With any such modes left out, the bulk's mean came to 57.2 µΩ cm at 295 K, which may be far off.", "RPBE": "Its harmonic phonons have imaginary modes, of up to 13i meV, beside which the resistivity has no converged value. With any such modes left out, the bulk's mean came to 67.1 µΩ cm at 295 K, which may be far off.", "r²SCAN with spin–orbit coupling": "Its harmonic phonons have imaginary modes, of up to 13i meV, beside which the resistivity has no converged value. With any such modes left out, the bulk's mean came to 84.3 µΩ cm at 295 K, which may be far off."}, "no_result_at_373_K": {"r²SCAN": "Its harmonic phonons have imaginary modes, of up to 12i meV, beside which the resistivity has no converged value. With any such modes left out, the bulk's mean came to 100 µΩ cm at 373 K, which may be far off.", "PBEsol": "Its harmonic phonons have imaginary modes, of up to 12i meV, beside which the resistivity has no converged value. With any such modes left out, the bulk's mean came to 73.2 µΩ cm at 373 K, which may be far off.", "RPBE": "Its harmonic phonons have imaginary modes, of up to 13i meV, beside which the resistivity has no converged value. With any such modes left out, the bulk's mean came to 85.5 µΩ cm at 373 K, which may be far off.", "r²SCAN with spin–orbit coupling": "Its harmonic phonons have imaginary modes, of up to 12i meV, beside which the resistivity has no converged value. With any such modes left out, the bulk's mean came to 110 µΩ cm at 373 K, which may be far off."}, "no_result_at_673_K": {"r²SCAN": "Its harmonic phonons have imaginary modes, of up to 11i meV, beside which the resistivity has no converged value. With any such modes left out, the bulk's mean came to 204 µΩ cm at 673 K, which may be far off.", "PBEsol": "Its harmonic phonons have imaginary modes, of up to 11i meV, beside which the resistivity has no converged value. With any such modes left out, the bulk's mean came to 134 µΩ cm at 673 K, which may be far off.", "RPBE": "Its harmonic phonons have imaginary modes, of up to 12i meV, beside which the resistivity has no converged value. With any such modes left out, the bulk's mean came to 150 µΩ cm at 673 K, which may be far off.", "r²SCAN with spin–orbit coupling": "Its harmonic phonons have imaginary modes, of up to 11i meV, beside which the resistivity has no converged value. With any such modes left out, the bulk's mean came to 229 µΩ cm at 673 K, which may be far off."}, "notes_on_the_results": {"doubts": ["In r²SCAN, PBEsol, RPBE and r²SCAN with spin–orbit coupling the program warned that its phonons hadn't converged with their meshes.", "Its lattice has imaginary harmonic phonons at 295 K in r²SCAN, PBEsol, RPBE and r²SCAN with spin–orbit coupling, of up to 13i meV. Whether the real crystal keeps this structure wasn't calculated."]}, "run_times": ["r²SCAN relaxation of the crystal, with a search for lower electronic states, in the DFT code (6 atoms): 188 s on 32 vCPUs (AMD EPYC).", "PBEsol relaxation of the crystal, with a search for lower electronic states, in the DFT code (6 atoms): 154 s on 32 vCPUs (AMD EPYC).", "RPBE relaxation of the crystal, with a search for lower electronic states, in the DFT code (6 atoms): 265 s on 32 vCPUs (Intel Xeon).", "r²SCAN phonons and phonon-limited resistivity, in the DFT code, 3 runs (6 atoms): 1,874 to 11,551 s each on 32 vCPUs (AMD EPYC).", "PBEsol phonons and phonon-limited resistivity, in the DFT code, 2 runs (6 atoms): 712 to 1,138 s each on 32 vCPUs (AMD EPYC).", "RPBE phonons and phonon-limited resistivity, in the DFT code, 2 runs (6 atoms): 1,012 to 1,053 s each on 32 vCPUs (AMD EPYC).", "r²SCAN with spin–orbit coupling phonons and phonon-limited resistivity, in the DFT code, 2 runs (6 atoms): 14,679 to 17,918 s each on 32 vCPUs (AMD EPYC)."]}